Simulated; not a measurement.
{"formula": "Mn3Ti3Sn2O16", "space_group": "Cm", "property": "band gap and magnetic moments under pressure", "method": {"name": "r²SCAN+U (U = 1.7 eV on Mn and 1.4 eV on Ti), from cells of slightly less and more volume with the shape and atoms relaxed, at 0 K", "program": "dft", "known_error": "In our tests of r²SCAN on nine mostly stiff crystals without moments, the gap's dE/d ln V was on average 1.0 eV from the measured one and its dE/dP 7 meV per GPa, though a soft crystal's error per GPa can be many times that, and those tests say nothing of a magnet's slopes."}, "notes": ["The slopes leave out spin–orbit coupling, which can change them.", "The remaining notes are on the crystal's structure and ground state.", "In our tests on oxides, the gap in r²SCAN with a U missed measured ones by 0.5 eV on average, and was about as often too wide as too narrow.", "r²SCAN+U can choose the wrong magnetic order, or give one to a crystal that really has none."], "structure": {"cell": {"a": 10.101, "b": 5.834, "c": 9.359, "beta": 91.56}, "sites": [["Mn", "2a", 0, 0, 0], ["Mn", "4b", 0.0861, 0.2535, 0.5], ["Ti", "2a", 0.3341, 0, 0.4971], ["Ti", "4b", 0.2508, 0.2511, 0.9976], ["Sn", "2a", 0.5073, 0, 0.2218], ["Sn", "2a", 0.844, 0, 0.7184], ["O", "2a", 0.0142, 0, 0.6053], ["O", "2a", 0.1648, 0, 0.4002], ["O", "2a", 0.164, 0, 0.8996], ["O", "2a", 0.3383, 0, 0.1037], ["O", "2a", 0.5117, 0, 0.6038], ["O", "2a", 0.653, 0, 0.3874], ["O", "2a", 0.6934, 0, 0.8743], ["O", "2a", 0.8428, 0, 0.1055], ["O", "4b", 0.0913, 0.2453, 0.1071], ["O", "4b", 0.2555, 0.2441, 0.6056], ["O", "4b", 0.4157, 0.2826, 0.8812], ["O", "4b", 0.4349, 0.2224, 0.38]], "relaxed_in": "r²SCAN+U (U = 1.7 eV on Mn and 1.4 eV on Ti)", "starting_structure": "a calculated one from the Alexandria database"}, "values": {"gap_slope_with_pressure_meV_per_GPa": 33.4, "gap_slope_with_log_volume_eV": -4.52, "least_direct_gap_slope_with_log_volume_eV": -4.94, "log_moment_slope_with_log_volume": 0.41, "hydrostatic_bulk_modulus_GPa": 136}, "ground_state": {"method": "r²SCAN+U", "program": "dft", "energy_above_hull_meV_per_atom": 116, "band_gap_eV": 2.15, "band_gap_with_spin_orbit_eV": 2.15, "magnetic_order": "antiferromagnetic"}, "notes_on_the_results": {"notes": ["With 2% less and more volume (steps of 0.02 in ln V), and the shape and atoms relaxed, in the same magnetic order, the pressure changes by +2.82 and −2.61 GPa, which is a bulk modulus of 136 GPa. Each 1% of volume changes a by 0.27%, b by 0.26% and c by 0.46%, and the angles too.", "The r²SCAN+U gap changes by +90 meV when squeezed and by −91 meV when stretched, so dE/d ln V is −4.52 eV and dE/dP is 33.4 meV per GPa.", "The least direct gap changes by +95 meV when squeezed and by −102 meV when stretched, so its dE/d ln V is −4.94 eV and its dE/dP is 36.4 meV per GPa.", "The integral of the spin density's size, which is 0.43 μB per atom, changes by −0.79% when squeezed and by +0.85% when stretched, so d ln m/d ln V is 0.41."]}, "run_times": {"this_property": ["r²SCAN+U relaxation in a fixed cell, 7 runs (48 atoms, 72 k-points, spin-polarised): from 1.7 min (4 steps) to 11 min (6 steps) on 16 vCPUs, summing to 44 min.", "r²SCAN+U single point with band energies, 3 runs (48 atoms, 72 k-points, spin-polarised): from 2.3 min (bands at 38 k-points) to 3.3 min (bands at 39 k-points) on 16 vCPUs (Intel Xeon), summing to 8.5 min.", "Together these used 14 vCPU-hours."]}}